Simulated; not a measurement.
{"reaction": "BMe2Cl → BMeCl + Me", "what": "Loss of Me from chlorodimethylborane as a radical, in the gas", "ligands": {"Me": "methyl"}, "about": "Each species is calculated as one uncharged molecule in vacuum, in its lowest form found, whatever its form in a real solid, liquid or vapour. Molecules are chosen to fill series, and some have never been made.", "series": ["Loss of Me from MMe2Cl as a radical, in the gas", "Loss of X from BClX2 as a radical, in the gas", "Loss of Me from BMe2Z as a radical, in the gas", "Loss of Me from BMeₙCl₃₋ₙ as a radical, in the gas"], "method": {"program": "The DFT code, in Gaussian basis sets, with all electrons and scalar relativity (X2C).", "structures": "Shapes, conformers and spins were searched with the learned potential OrbMol-v2. The lowest few of each spin were then relaxed in PBE0-D3(BJ), which also gave the harmonic vibrations. That used x2c-TZVPPall on C and H, and the energies' basis on other atoms.", "energies": "Single points on those structures, each with a search for lower electronic states, in x2c-TZVPPall (quadruple zeta from K on) with added diffuse functions, and with no counterpoise correction. Open shells are unrestricted, and so is a singlet where that lowers it. Each species has the spin that is lowest in ωB97M-V, which is the main method. ωB97M(2) is a double hybrid.", "CCSD(T)": "On restricted Hartree–Fock orbitals, in x2c-TZVPPall, plus MP2's change on going to x2c-QZVPPall with added diffuse functions. Hf to Hg instead have cc-pwCVTZ-PP and cc-pwCVQZ-PP, with core potentials. The valence is correlated, with any shells just under it, and the rest is frozen. It isn't extrapolated to a complete basis.", "thermal_terms": "An ideal gas at 1 bar, of rigid rotors with PBE0-D3(BJ)'s unscaled harmonic vibrations. The entropy of modes under about 100 cm⁻¹ is damped by Grimme's formula. Only one conformer counts, so entropies and free energies of floppy molecules are rough. All the methods share these terms, and the spin–orbit shift.", "charges_and_bond_orders": "Intrinsic charges and spin populations come from the DFT code's own form of intrinsic atomic orbitals, and bond orders are Wiberg–Mayer indices in similar orbitals.", "spin_orbit_coupling": "Only degenerate radicals' first-order lowering is counted, from their PBE0 orbitals, or for a free atom from the DFT code's built-in PBE atom."}, "check_against_measurements": "This reaction counts as unchecked, as the check had too few cases like it. On 36 measured main-group bond enthalpies (nearly all to H, halogens or alkyls, and none of them to Ga or In), ωB97M-V is off by a mean of 10 kJ/mol (3.1%), and passes the marks that were set beforehand.", "check_of_the_search": "Of 139 random reactions that were searched again, with 2.5 times the effort and other random starts, 0 of 263 species and 2 of 32 saddles came out over 4 kJ/mol lower. The largest fall in a barrier was 41 kJ/mol (13%). The reaction enthalpies moved by a mean of 0.1 kJ/mol (0.04%). That leaves out 1 whose repeat hadn't ended.", "products_less_reactants": {"enthalpy_at_298_K_kJ_per_mol": {"ωB97M-V": 446.9, "PBE0-D3(BJ)": 427.8, "r²SCAN-D4": 405.8, "ωB97M(2)": 444.1, "CCSD(T)": 434.0}, "agreement": "The 5 values agree on its sign. They span 41 kJ/mol, or 9% of ωB97M-V's.", "its_parts_kJ_per_mol": {"ωB97M-V electronic energy": 464.7, "spin–orbit shift": 0.0, "PBE0-D3(BJ) zero-point energy": -23.7, "heating to 298 K": 5.9}, "PBE0-D3(BJ)_entropy_at_298_K_J_per_mol_K": 171, "ωB97M-V_Gibbs_energy_at_1_bar_kJ_per_mol": {"298 K": 396, "500 K": 361, "700 K": 325}, "D3(BJ)_dispersion's_part_of_PBE0's_value_kJ_per_mol": 5.8}, "the_broken_bond_in_PBE0-D3(BJ)": {"ligand": "Me", "distances_Å": {"B–C": 1.557}, "bond_order": 1.04, "relaxed_force_constant_N_per_m": 382, "ligand's_intrinsic_charge_e": -0.11, "ligand's_Bader_charge_e": -0.64, "electronic_energy_to_part_the_unrelaxed_fragments_kJ_per_mol": 489, "their_relaxation_afterwards_kJ_per_mol": {"the rest": -6, "the ligand": -38}}, "ceilings_on_the_rate": {"method": "A rough ceiling, as no path was searched: the equilibrium constant, times the rate at which the two products would rejoin if every collision of hard spheres 5 Å across did so, and at most kT/h. A barrier to rejoining, a change of spin or the need to line up makes the real rate lower, perhaps by powers of ten. It's the forward rate alone, in the high-pressure limit, so a small molecule at a reactor's pressure can be far slower, and a surface far faster. The rates aren't checked against measurements, and an error of 10 kJ/mol changes one 8-fold at 300 °C. The methods share their entropies, whose error can be tenfold too, and isn't in the spread.", "200 °C": {"log10_of_the_rate_per_s": {"ωB97M-V": -30.3, "PBE0-D3(BJ)": -28.2, "r²SCAN-D4": -25.8, "ωB97M(2)": -30.0, "CCSD(T)": -28.9}, "spread_across_methods_in_powers_of_ten": 4.5, "in_ωB97M-V": {"set_by": "the products' parting", "ΔH_kJ_per_mol": 448, "log10_of_the_prefactor_of_exp(−ΔH/RT)_per_s": 19.1}}, "300 °C": {"log10_of_the_rate_per_s": {"ωB97M-V": -21.7, "PBE0-D3(BJ)": -20.0, "r²SCAN-D4": -18.0, "ωB97M(2)": -21.4, "CCSD(T)": -20.5}, "spread_across_methods_in_powers_of_ten": 3.7, "in_ωB97M-V": {"set_by": "the products' parting", "ΔH_kJ_per_mol": 448, "log10_of_the_prefactor_of_exp(−ΔH/RT)_per_s": 19.1}}, "400 °C": {"log10_of_the_rate_per_s": {"ωB97M-V": -15.6, "PBE0-D3(BJ)": -14.2, "r²SCAN-D4": -12.5, "ωB97M(2)": -15.4, "CCSD(T)": -14.7}, "spread_across_methods_in_powers_of_ten": 3.2, "in_ωB97M-V": {"set_by": "the products' parting", "ΔH_kJ_per_mol": 447, "log10_of_the_prefactor_of_exp(−ΔH/RT)_per_s": 19.0}}}, "species": [{"species": "BMe2Cl", "name": "chlorodimethylborane", "formula": "C2H6BCl", "spin": "singlet", "starts_relaxed": {"by the learned potential": 16, "by DFT, until clearly higher": 1}, "in_PBE0-D3(BJ)": {"bonds_to_the_centre": [{"ligand": "Me", "count": 2, "distances_Å": {"B–C": 1.557}, "bond_order": 1.04, "relaxed_force_constant_N_per_m": 382, "ligand's_intrinsic_charge_e": -0.11}, {"ligand": "Cl", "count": 1, "distances_Å": {"B–Cl": 1.772}, "bond_order": 1.2, "relaxed_force_constant_N_per_m": 308, "ligand's_intrinsic_charge_e": -0.12}], "angles_degrees": {"C–B–C": [124], "C–B–Cl": [118]}, "centre's_charge_e": {"intrinsic": 0.34, "Bader": 2.02}, "dipole_moment_D": 1.64, "highest_filled_level_eV": -8.29, "orbital_gap_eV": 7.57, "zero_point_energy_kJ_per_mol": 204.9, "entropy_at_298_K_J_per_mol_K": 315, "strongest_harmonic_infrared_bands_[cm⁻¹,km/mol]": [[909, 24], [1102, 213], [1170, 41], [1322, 41], [1341, 138]], "atoms_Å": "B 0.000 0.000 0.000; C -0.277 -1.231 0.911; H -1.266 -1.620 0.631; H -0.326 -0.994 1.974; H 0.431 -2.046 0.743; C 0.705 -0.081 -1.386; H 0.410 0.709 -2.077; H 1.781 0.044 -1.207; H 0.584 -1.056 -1.861; Cl -0.519 1.593 0.576"}}, {"species": "BMeCl", "name": "chloro(methyl)boron", "formula": "CH3BCl", "spin": "doublet", "⟨S²⟩_in_ωB97M-V": 0.752, "starts_relaxed": {"by the learned potential": 24, "by DFT, until clearly higher": 3}, "in_PBE0-D3(BJ)": {"bonds_to_the_centre": [{"ligand": "Me", "count": 1, "distances_Å": {"B–C": 1.543}, "bond_order": 1.09, "relaxed_force_constant_N_per_m": 386, "ligand's_intrinsic_charge_e": -0.11}, {"ligand": "Cl", "count": 1, "distances_Å": {"B–Cl": 1.727}, "bond_order": 1.37, "relaxed_force_constant_N_per_m": 355, "ligand's_intrinsic_charge_e": -0.03}], "angles_degrees": {"C–B–Cl": [126]}, "centre's_charge_e": {"intrinsic": 0.14, "Bader": 1.38}, "centre's_intrinsic_spin_population": 0.89, "dipole_moment_D": 1.39, "highest_filled_level_eV": -5.7, "orbital_gap_eV": 4.23, "zero_point_energy_kJ_per_mol": 103.0, "entropy_at_298_K_J_per_mol_K": 291, "strongest_harmonic_infrared_bands_[cm⁻¹,km/mol]": [[719, 26], [932, 22], [1105, 148], [1311, 68], [1445, 10]], "atoms_Å": "B 0.000 0.000 0.000; C -0.644 0.675 -1.229; H -1.649 1.059 -1.028; H -0.024 1.462 -1.658; H -0.741 -0.104 -1.997; Cl -0.842 -0.815 1.269"}}, {"species": "Me", "name": "methyl radical", "formula": "CH3", "smiles": "[CH3]", "spin": "doublet", "⟨S²⟩_in_ωB97M-V": 0.753}], "run_times": ["search over shapes, conformers and spins, with the learned potential OrbMol-v2, 3 runs (4 to 10 atoms): 14 to 19 s each on 4 vCPUs (AMD EPYC).", "PBE0-D3(BJ) relaxations and vibrations, in the DFT code, 3 runs (4 to 10 atoms): 14 to 80 s each on 4 vCPUs (AMD EPYC, Intel Xeon).", "single points in four functionals, with PBE0's charges and bond orders, in the DFT code, 3 runs (4 to 10 atoms): 15 to 66 s each on 4 vCPUs (AMD EPYC).", "CCSD(T) in a triple-zeta basis, and MP2 in a quadruple-zeta one, in the DFT code (10 atoms): 23 s on 8 vCPUs (AMD EPYC).", "CCSD(T) in a triple-zeta basis, and MP2 in a quadruple-zeta one, in the DFT code, 2 runs (4 to 6 atoms): 4 to 26 s each on 4 vCPUs (AMD EPYC).", "PBE0-D3(BJ) single points of the two unrelaxed fragments, in the DFT code (6 atoms): 7 s on 4 vCPUs (AMD EPYC)."]}